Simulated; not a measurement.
{"formula": "InAlSe2", "space_group": "C2/c", "property": "Seebeck coefficient against doping and temperature", "of": {"carriers": "electrons"}, "method": {"name": "Boltzmann equation at a constant relaxation time, on r²SCAN's bands with spin–orbit coupling and without rVV10", "program": "The DFT code and BoltzTraP2 26.3.1", "known_error": "In our tests on 18 doped crystals with gaps under 1 eV in r²SCAN, it missed 76 measured coefficients by 24 μV/K in the median, and nine in ten by under 100."}, "notes": ["BoltzTraP2 interpolated the bands from 401 k-points that symmetry leaves distinct, and misses further points near the edges by about 1 meV.", "The undoped values hang on the gap, and the coefficient above all on the assumption that electrons and holes have the same relaxation time. At 300 K they hold only for a perfect crystal, since a real one's defects can outnumber so few carriers.", "Each mass is that of one parabolic band with as many electrons and the same conductivity or Seebeck coefficient. Those are of the electrons alone, and count the undoped crystal's own among them.", "The values without an axis are for grains of all orientations side by side. In so low a symmetry the axes are the conductivity's principal ones, which are found anew at each doping and temperature.", "While one sign of carrier conducts, the coefficient depends on how the relaxation time changes with energy, and not on its length. The second set of values has scattering in proportion to the density of states, which in doped crystals missed measurements by more, nearly always falling short, and sometimes had the wrong sign.", "Doping only moves the Fermi level in the static crystal's bands, which is crude at 10²¹ per cm³. Phonon drag and polarons are left out, and whether the crystal can be so doped or so heated isn't calculated."], "caution": "Some of these results are doubtful; see the notes after them.", "structure": {"cell": {"a": 10.271, "b": 8.304, "c": 6.141, "beta": 126.98}, "sites": [["In", "4e", 0, 0.0572, 0.25], ["Al", "4e", 0, 0.5076, 0.25], ["Se", "8f", 0.1588, 0.3426, 0.6525]], "relaxed_in": "r²SCAN+rVV10", "starting_structure": "a calculated one from the Alexandria database"}, "values": {"net_doping_per_cm3": [1e+18, 1e+19, 1e+20, 1e+21], "seebeck_coefficient_microvolt_per_K": {"300 K": [-336, -155, -47, null], "600 K": [-280, -238, -94, null], "900 K": [-111, -234, -135, null]}, "seebeck_coefficient_with_scattering_by_density_of_states_microvolt_per_K": {"300 K": [-285, -113, -21, null], "600 K": [-318, -184, -47, null], "900 K": [-226, -210, -74, null]}, "seebeck_coefficient_by_axis_microvolt_per_K": {"best conducting": {"300 K": [-338, -157, -49, null], "600 K": [-364, -242, -97, null], "900 K": [-263, -274, -139, null]}, "second": {"300 K": [-332, -151, -42, null], "600 K": [-156, -227, -85, null], "900 K": [67, -159, -122, null]}, "third": {"300 K": [-334, -153, -44, null], "600 K": [-148, -230, -89, null], "900 K": [66, -163, -128, null]}}, "conductivity_over_relaxation_time_1e18_per_ohm_m_s": {"300 K": [0.11, 1.1, 10, null], "600 K": [0.17, 1.1, 9.9, null], "900 K": [0.7, 1.3, 9.7, null]}, "conductivity_over_relaxation_time_by_axis_1e18_per_ohm_m_s": {"best conducting": {"300 K": [0.22, 2.2, 20, null], "600 K": [0.3, 2.1, 20, null], "900 K": [1.1, 2.4, 20, null]}, "second": {"300 K": [0.065, 0.63, 5.0, null], "600 K": [0.1, 0.58, 4.8, null], "900 K": [0.51, 0.7, 4.6, null]}, "third": {"300 K": [0.057, 0.56, 4.7, null], "600 K": [0.094, 0.53, 4.6, null], "900 K": [0.47, 0.65, 4.4, null]}}, "undoped_seebeck_coefficient_microvolt_per_K": {"300 K": -178, "600 K": -97, "900 K": -78}, "undoped_seebeck_coefficient_with_scattering_by_density_of_states_microvolt_per_K": {"300 K": -521, "600 K": -295, "900 K": -220}, "undoped_seebeck_coefficient_by_axis_microvolt_per_K": {"best conducting": {"300 K": -502, "600 K": -307, "900 K": -250}, "second": {"300 K": 119, "600 K": 108, "900 K": 106}, "third": {"300 K": 158, "600 K": 121, "900 K": 105}}, "undoped_conductivity_over_relaxation_time_1e18_per_ohm_m_s": {"300 K": 0.0012, "600 K": 0.11, "900 K": 0.67}, "undoped_conductivity_over_relaxation_time_by_axis_1e18_per_ohm_m_s": {"best conducting": {"300 K": 0.0017, "600 K": 0.17, "900 K": 1.0}, "second": {"300 K": 0.00092, "600 K": 0.088, "900 K": 0.51}, "third": {"300 K": 0.00085, "600 K": 0.082, "900 K": 0.47}}, "undoped_carriers_of_each_sign_per_cm3": {"300 K": 6500000000000000.0, "600 K": 6.7e+17, "900 K": 4.3e+18}, "fermi_level_above_the_conduction_band_bottom_eV": {"300 K": [-0.03, 0.04, 0.24, null], "600 K": [-0.11, 0.01, 0.23, null], "900 K": [-0.12, -0.04, 0.2, null]}, "conductivity_mass_in_electron_masses": {"300 K": [0.25, 0.25, 0.28, null], "600 K": [0.26, 0.26, 0.28, null], "900 K": [0.27, 0.27, 0.29, null]}, "seebeck_mass_in_electron_masses": {"300 K": [0.29, 0.3, 0.34, null], "600 K": [0.31, 0.31, 0.36, null], "900 K": [0.33, 0.34, 0.38, null]}, "highest_power_factor_over_relaxation_time_1e10_W_per_m_K2_s": {"300 K": 2.8, "600 K": 9.8, "900 K": 20}, "doping_at_that_power_factor_per_cm3": {"300 K": 2e+19, "600 K": 4e+20, "900 K": 3e+20}, "seebeck_coefficient_at_that_power_factor_microvolt_per_K": {"300 K": -125, "600 K": -54, "900 K": -85}, "with_a_coefficient_of_at_least_100_microvolt_per_K": {"highest_power_factor_over_relaxation_time_1e10_W_per_m_K2_s": {"600 K": 8.7, "900 K": 19}, "doping_at_that_power_factor_per_cm3": {"600 K": 9e+19, "900 K": 2e+20}, "seebeck_coefficient_at_that_power_factor_microvolt_per_K": {"600 K": -100, "900 K": -100}}, "gap_of_these_bands_eV": 0.37}, "ground_state": {"method": "r²SCAN+rVV10", "program": "dft", "energy_above_hull_meV_per_atom": 43, "magnetic_order": "none"}, "notes_on_the_results": {"notes": ["The undoped crystal's own electrons and holes change the coefficient by 10 μV/K or more up to 10¹⁸ per cm³ at 600 K and up to 10¹⁹ at 900 K, and the second set's often at heavier doping and lower temperature too. Those values hang on the gap, and on giving electrons and holes the same relaxation time. r²SCAN usually makes a gap too narrow. HSE06 gives these bands a gap of 0.56 eV.", "The bands have a gap of 0.37 eV, against a gap of 0.38 eV without spin–orbit coupling.", "Within 0.3 eV of their bottom, the conduction bands have minima at the zone-boundary point k = (0, 1, 0) (one valley). Here k is in the reciprocal axes of the conventional cell. Valleys with a barrier of under 15 meV between them count as one.", "A null Seebeck coefficient at one doping is where the Fermi level would lie over 0.5 eV beyond the gap, which wasn't calculated.", "The highest power factor is sought among the dopings of 10¹⁷ to 10²¹ per cm³ that give the coefficient the carriers' own sign, and leave the Fermi level within 0.5 eV of the gap. At 600 and 900 K its coefficient is under 100 μV/K in size, so the carriers' own conduction of heat would leave a poor thermoelectric.", "The remaining notes are on the crystal's structure and ground state.", "The crystal lies 43 meV per atom above another structure of this formula, one from OQMD in space group I4/mcm.", "In r²SCAN+rVV10, a gap as narrow as this crystal's is often half the real one, or less."]}, "run_times": {"this_property": ["r²SCAN single point, 2 runs (8 atoms): 7 s (45 k-points) and 14 s (192 k-points) on 4 vCPUs (AMD EPYC).", "r²SCAN single point with band energies (8 atoms, 108 k-points, bands at 186 k-points): 8 s on 16 vCPUs (AMD EPYC).", "r²SCAN single point with band energies (8 atoms, 108 k-points, bands at 15 k-points): 9 s on 4 vCPUs (AMD EPYC).", "r²SCAN+SOC single point with band energies, 4 runs (8 atoms, 100 k-points): from 5 s (bands at 19 k-points) to 44 s (bands at 207 k-points) on 16 vCPUs, summing to 96 s.", "BoltzTraP2, band interpolation and Boltzmann transport (8 atoms, 3 bands, 401 irreducible k-points): 11 s on 4 vCPUs (AMD EPYC).", "BoltzTraP2, band interpolation and search for valleys (8 atoms, 3 bands, 401 irreducible k-points): 9 s on 4 vCPUs (AMD EPYC).", "Together these used 31 vCPU-minutes."]}}